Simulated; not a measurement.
{"formula": "LaMg2Ag3", "space_group": "P4/mmm", "property": "electric field gradients and quadrupole couplings", "method": {"name": "r²SCAN", "program": "dft", "known_error": "In our tests on 74 crystals, 83 quadrupole couplings of various elements lay typically 10% from the measured ones, and within 25% four times in five, though small ones can be far off."}, "notes": ["The gradients are for atoms at rest. Vzz is the tensor's principal value of largest size. A coupling is the size of eQVzz/h, for the isotope's tabulated quadrupole moment Q (Stone, IAEA, INDC(NDS)-0833, 2021). A site's number counts its element's sites in the structure's order."], "caution": "Some of these results are doubtful; see the notes after them.", "values": {"sites": {"La": {"Vzz_1e21_V_per_m2": -21.2, "asymmetry": 0.0, "Vzz_axis": "along c", "isotope": "139La", "quadrupole_coupling_size_MHz": 106, "highest_NQR_line_MHz": 22.6}, "Mg": {"Vzz_1e21_V_per_m2": 0.34, "asymmetry": 0.0, "isotope": "25Mg", "quadrupole_coupling_size_MHz": 1.63, "highest_NQR_line_MHz": 0.488}, "Ag1": {"Vzz_1e21_V_per_m2": -2.93, "asymmetry": 0.0}, "Ag2": {"Vzz_1e21_V_per_m2": -1.9, "asymmetry": 0.0}}}, "structure": {"cell": {"a": 3.366, "c": 11.01}, "sites": [["La", "1a", 0, 0, 0], ["Mg", "2g", 0, 0, 0.3509], ["Ag", "1d", 0.5, 0.5, 0.5], ["Ag", "2h", 0.5, 0.5, 0.2103]], "relaxed_in": "r²SCAN", "starting_structure": "a calculated one from the Alexandria database"}, "ground_state": {"method": "r²SCAN", "program": "dft", "energy_above_hull_meV_per_atom": 63, "magnetic_order": "none"}, "notes_on_the_results": {"notes": ["At Mg, Ag1 and Ag2, a coarser mesh of k-points may change the gradient by up to a quarter, or by 0.04 × 10²¹ V/m² where it is small."]}, "run_times": {"this_property": ["r²SCAN single point with electric field gradients (6 atoms, 3,240 k-points): 14 s on 16 vCPUs (AMD EPYC).", "r²SCAN single point with electric field gradients (6 atoms, 1,536 k-points): 17 s on 4 vCPUs (AMD EPYC).", "Together these used 4.9 vCPU-minutes."]}}